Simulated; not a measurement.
{"material": "amorphous SiO₂/largely crystalline HfO₂ with an oxide layer of 75% Tm and 25% C", "family": "dipole layers between amorphous silica and largely crystalline hafnia", "design": {"dopant": "Tm", "codopant": "C", "share": 25}, "added_cations_1e14_per_cm2": {"C": 1.81, "Tm": 5.44}, "method": "Learned potentials made this structure. NEP89 quenched the two films, and PET-MAD relaxed them, and then, with every mass set to 25 u, melted the middle of the stack at 5000 K, held it at 3200 K for 4.5 ps, cooled it to 1400 K in 9 ps and then to 100 K, and relaxed it. r²SCAN in our DFT code at 500 eV (PAW, Γ point, dipole correction) then relaxed it for up to 12 steps, towards 0.12 eV/Å. Atoms tagged 0 stayed where the potentials put them, and those tagged 2 moved as one body. The undoped stacks' and crystalline oxides' values were calculated beforehand in our DFT code, with the same PAW files. A threshold shift is the vacuum step of a blank, which is the same stack with a layer of HfO₂, less this stack's. The learned potential is poor for open 4f shells, so it melted Lu in place of Tm, and only the DFT relaxation tells the two apart. There Tm is trivalent, with its 4f electrons held in the core, so their levels are left out of the gap. In trials with C alone, no chain of bonds joined the silica to the hafnia in 12 of 16 cells. The shift of such a cell is that of two separate faces with the oxide between them, and not of a bonded gate stack. About half of the carbon was free CO₂.", "check_against_measurements": "This method missed its check: for six elements, differences between mean shifts were 0.32 V off, where 0.25 was allowed and predicting no change gives 0.44. That supports a large change's direction, and not its size. The other quantities are unchecked. No measured shift was compared for C. No measured shift was compared for Tm.", "limits": "There is no silicon channel, gate metal or fixed charge, and the layer was put at the interface by hand. The potentials have no explicit long-range electrostatics. PET-MAD's energies favour large dipoles more than r²SCAN's do, so it probably exaggerates differences between layers. The slab's free faces can set its gap. The melt's height is fixed by an assumed volume for each oxide, which the added thickness mostly repeats.", "note": "This is one small glass. Its step scatters from glass to glass by 0.6 to 1.2 V, depending on the layer, so only the mean of many is a prediction. A state's shares are as our DFT code divides it among the atoms, and another division would give other shares.", "caution": "Some of these results are doubtful; see the notes after them.", "zero_of_the_shifts": "The blank only adds HfO₂ to HfO₂, which should shift nothing, yet its vacuum step lies 0.26 ± 0.05 V from that of the stack with no layer, for an unknown cause. So the zero of these shifts is unsure by about that much, and those from the blank were mostly more negative than the measured ones.", "threshold_shift_of_all_cells_V": {"mean": -0.318, "standard_error": 0.092, "cells": 124, "mean_from_the_stack_with_no_layer": -0.047}, "r2SCAN": {"vacuum_step_hafnia_less_silica_eV": -0.083, "slab_gap_eV": 3.87, "highest_filled_state_shares": {"O": 0.96, "Si": 0.0, "Hf": 0.04, "Tm": 0.0, "C": 0.0}, "lowest_empty_state_shares": {"O": 0.65, "Si": 0.31, "Hf": 0.0, "Tm": 0.03, "C": 0.0}, "threshold_shift_V": -0.893, "largest_force_left_eV_per_angstrom": 6.608, "dopants": {"C": {"effective_coordination_number": 2.91, "oxygen_bond_angstrom": 1.267, "share_of_its_oxygens_on_Si": 0.33, "share_of_its_oxygens_on_Hf": 0.0}, "Tm": {"effective_coordination_number": 5.32, "oxygen_bond_angstrom": 2.202, "share_of_its_oxygens_on_Si": 0.3, "share_of_its_oxygens_on_Hf": 0.59}}, "Si_O_Si_bridges": 43, "oxygens_on_one_Si": 10, "O_O_bonds": 0}, "structure_from_the_learned_potentials": {"cell_angstrom": [10.5, 10.5, 30.0], "elements": "O O O O O O Si O Si Si Si O O O O O Si Si Si O O O O O O Si Si Si O O O Si O O O O Si O O O O Si O O O O Si Si O O Si Si O O Si O O O O O Si Si Si Si O O O Si O O O Si O O Hf O O Hf O Hf O O O Hf O Hf O O O O Hf O Hf Hf Hf Hf O O O O O O Hf O O O Hf O Hf O O O O Hf O O Hf Hf O O O Hf O O Hf O Hf O O O Hf Hf O O O Hf Hf O O O O Hf O O Tm O O O O O O Tm Tm O O O C O O Tm C O Tm Tm O", "tags": "101110011011010001010010011000100001011110010000100011110011111001010101211122122221221112212111211211222111121122221212211221122111221221112221111111111111111111111", "positions_angstrom": [[7.597, 2.426, 10.153], [5.072, 6.774, 6.727], [4.547, 7.048, 10.178], [7.826, 4.036, 11.966], [0.851, 9.87, 10.211], [7.881, 7.636, 6.39], [1.552, 8.604, 6.733], [6.568, 8.533, 11.081], [3.226, 6.035, 9.911], [4.148, 9.952, 6.565], [7.871, 9.493, 11.078], [3.161, 5.12, 11.263], [2.979, 3.093, 6.635], [3.48, 2.744, 12.361], [3.766, 5.393, 8.457], [9.77, 1.144, 8.822], [4.413, 2.364, 6.866], [5.674, 8.122, 15.146], [8.202, 1.289, 9.226], [3.575, 4.977, 15.917], [1.189, 4.68, 8.216], [5.832, 3.13, 6.558], [4.685, 4.828, 13.504], [2.469, 7.542, 7.597], [9.342, 5.638, 5.669], [0.264, 8.966, 11.393], [4.256, 1.364, 12.048], [9.357, 4.074, 6.116], [6.7, 7.83, 8.582], [0.802, 9.751, 7.596], [1.585, 6.449, 9.855], [0.252, 5.694, 9.077], [4.373, 0.968, 6.018], [9.897, 6.681, 8.077], [2.63, 5.498, 6.134], [7.164, 6.081, 10.463], [3.447, 0.871, 9.019], [5.405, 3.943, 11.043], [9.257, 8.605, 11.028], [5.912, 1.763, 12.118], [9.096, 6.208, 12.408], [7.42, 2.819, 6.838], [1.883, 1.278, 8.836], [5.743, 6.477, 15.327], [0.444, 3.66, 6.028], [4.423, 2.023, 8.454], [1.805, 4.212, 6.76], [0.62, 0.262, 8.836], [8.072, 0.021, 12.272], [3.784, 10.035, 8.158], [9.432, 7.019, 6.537], [6.34, 7.835, 7.004], [6.44, 8.642, 16.494], [9.684, 5.094, 10.146], [6.18, 7.325, 10.056], [6.022, 3.887, 15.703], [8.34, 2.939, 5.43], [7.462, 1.465, 7.771], [9.232, 1.393, 17.173], [1.965, 10.188, 15.067], [4.189, 4.216, 12.112], [8.44, 5.39, 11.219], [5.002, 4.973, 15.147], [3.541, 6.37, 7.182], [8.438, 3.956, 7.514], [3.818, 0.726, 10.629], [2.795, 9.296, 5.86], [6.714, 3.046, 11.336], [5.598, 9.187, 6.44], [7.762, 10.33, 9.706], [0.24, 7.899, 5.993], [3.552, 10.149, 14.775], [7.796, 3.166, 22.552], [3.343, 0.107, 18.582], [2.25, 3.031, 20.49], [8.69, 10.228, 19.015], [7.795, 10.167, 22.553], [3.957, 1.412, 23.049], [9.291, 6.49, 15.328], [1.292, 6.661, 24.144], [7.839, 1.414, 24.509], [10.324, 6.663, 22.75], [10.323, 3.163, 22.752], [7.497, 3.168, 20.476], [2.586, 4.912, 24.52], [1.292, 3.161, 24.145], [3.525, 3.336, 18.841], [3.629, 8.44, 20.941], [6.41, 4.951, 20.802], [7.839, 4.914, 24.508], [6.546, 3.161, 24.139], [6.389, 6.28, 18.606], [9.209, 4.912, 23.037], [7.446, 10.093, 20.563], [10.035, 1.463, 19.071], [2.404, 10.087, 20.295], [0.146, 1.412, 24.565], [1.162, 1.23, 20.538], [8.96, 1.54, 20.876], [5.4, 1.411, 24.57], [0.757, 5.444, 17.592], [6.539, 0.863, 17.816], [1.292, 10.161, 24.145], [0.145, 4.913, 24.566], [2.546, 6.665, 22.563], [6.468, 8.44, 20.305], [10.16, 4.838, 19.183], [8.946, 4.887, 20.912], [7.95, 10.299, 16.93], [10.322, 10.161, 22.754], [9.015, 8.571, 17.015], [1.98, 2.51, 16.628], [5.07, 10.162, 22.757], [6.546, 6.661, 24.138], [2.587, 1.415, 24.522], [5.399, 8.411, 24.57], [7.529, 6.717, 20.406], [9.209, 1.412, 23.037], [8.969, 8.392, 20.902], [2.544, 3.166, 22.562], [7.797, 6.666, 22.552], [5.035, 4.954, 19.292], [8.762, 3.276, 18.867], [2.587, 8.414, 24.519], [3.959, 8.411, 23.048], [3.356, 6.009, 18.666], [2.564, 6.701, 20.403], [5.399, 4.912, 24.57], [7.838, 8.413, 24.507], [7.521, 0.968, 15.322], [2.198, 0.63, 16.908], [2.362, 4.336, 17.36], [0.145, 8.41, 24.567], [5.07, 3.162, 22.757], [3.762, 4.912, 20.962], [6.546, 10.16, 24.139], [9.21, 8.412, 23.037], [1.364, 8.282, 19.906], [3.659, 1.465, 20.88], [8.969, 6.577, 18.866], [5.071, 6.661, 22.756], [3.957, 4.911, 23.049], [2.544, 10.168, 22.563], [1.206, 5.104, 20.464], [10.016, 8.543, 18.909], [0.276, 10.49, 12.673], [4.168, 0.285, 13.285], [0.784, 10.432, 18.284], [4.131, 8.63, 14.899], [10.374, 4.631, 14.827], [6.404, 1.353, 20.556], [0.094, 6.51, 13.625], [6.612, 0.22, 13.702], [4.104, 0.582, 15.957], [6.521, 8.693, 13.924], [8.708, 4.654, 16.391], [9.478, 5.192, 15.528], [6.163, 3.346, 18.747], [10.378, 2.238, 12.284], [4.937, 1.516, 18.999], [0.049, 1.124, 12.471], [0.99, 8.022, 12.396], [7.702, 6.878, 16.992], [7.438, 2.764, 16.898], [0.836, 3.115, 18.945]]}, "structure_after_r2SCAN": {"cell_angstrom": [10.5, 10.5, 30.0], "elements": "O O O O O O Si O Si Si Si O O O O O Si Si Si O O O O O O Si Si Si O O O Si O O O O Si O O O O Si O O O O Si Si O O Si Si O O Si O O O O O Si Si Si Si O O O Si O O O Si O O Hf O O Hf O Hf O O O Hf O Hf O O O O Hf O Hf Hf Hf Hf O O O O O O Hf O O O Hf O Hf O O O O Hf O O Hf Hf O O O Hf O O Hf O Hf O O O Hf Hf O O O Hf Hf O O O O Hf O O Tm O O O O O O Tm Tm O O O C O O Tm C O Tm Tm O", "tags": "101110011011010001010010011000100001011110010000100011110011111001010101211122122221221112212111211211222111121122221212211221122111221221112221111111111111111111111", "positions_angstrom": [[7.765, 2.534, 10.099], [5.072, 6.774, 6.727], [4.571, 7.076, 10.168], [7.766, 4.128, 11.964], [0.738, 9.92, 10.229], [7.881, 7.636, 6.39], [1.552, 8.604, 6.733], [6.525, 8.662, 11.104], [3.274, 6.033, 9.93], [4.148, 9.952, 6.565], [7.857, 9.615, 11.185], [3.278, 5.156, 11.349], [2.979, 3.093, 6.635], [3.669, 2.724, 12.317], [3.766, 5.393, 8.457], [9.77, 1.144, 8.822], [4.413, 2.364, 6.866], [6.512, 8.166, 14.776], [8.202, 1.289, 9.226], [4.713, 5.085, 15.832], [1.189, 4.68, 8.216], [5.832, 3.13, 6.558], [5.185, 4.731, 13.292], [2.469, 7.542, 7.597], [9.342, 5.638, 5.669], [0.146, 9.226, 11.553], [4.395, 1.297, 11.978], [9.357, 4.074, 6.116], [6.7, 7.83, 8.582], [0.802, 9.751, 7.596], [1.604, 6.373, 9.932], [0.252, 5.694, 9.077], [4.373, 0.968, 6.018], [9.897, 6.681, 8.077], [2.63, 5.498, 6.134], [7.202, 6.194, 10.498], [3.447, 0.871, 9.019], [5.44, 3.862, 10.755], [9.176, 8.641, 11.196], [6.036, 1.795, 12.066], [9.22, 6.22, 12.354], [7.42, 2.819, 6.838], [1.883, 1.278, 8.836], [6.691, 6.512, 14.693], [0.444, 3.66, 6.028], [4.423, 2.023, 8.454], [1.805, 4.212, 6.76], [0.62, 0.262, 8.836], [8.215, 0.437, 12.137], [3.784, 10.035, 8.158], [9.432, 7.019, 6.537], [6.34, 7.835, 7.004], [7.359, 8.586, 16.106], [9.68, 5.081, 10.124], [6.202, 7.422, 10.096], [6.992, 3.875, 15.182], [8.34, 2.939, 5.43], [7.462, 1.465, 7.771], [10.256, 1.696, 16.956], [2.82, 10.031, 15.228], [4.411, 4.164, 12.009], [8.454, 5.434, 11.221], [5.941, 5.016, 14.771], [3.541, 6.37, 7.182], [8.438, 3.956, 7.514], [3.878, 0.723, 10.573], [2.795, 9.296, 5.86], [6.786, 3.072, 11.238], [5.598, 9.187, 6.44], [7.733, 10.356, 9.738], [0.24, 7.899, 5.993], [4.262, 9.898, 14.518], [8.927, 3.434, 22.352], [4.459, 0.31, 18.381], [3.344, 3.254, 20.308], [9.734, 10.51, 18.774], [8.926, 10.435, 22.352], [5.088, 1.68, 22.849], [10.318, 6.648, 14.938], [2.423, 6.929, 23.944], [8.97, 1.682, 24.309], [11.455, 6.931, 22.55], [11.454, 3.431, 22.552], [8.615, 3.429, 20.283], [3.717, 5.18, 24.32], [2.423, 3.429, 23.944], [4.622, 3.572, 18.698], [4.754, 8.689, 20.741], [7.52, 5.19, 20.586], [8.97, 5.181, 24.307], [7.677, 3.428, 23.939], [7.512, 6.495, 18.395], [10.34, 5.18, 22.836], [8.582, 10.311, 20.396], [11.108, 1.745, 18.874], [3.557, 10.308, 20.164], [1.277, 1.679, 24.365], [2.273, 1.452, 20.306], [10.096, 1.812, 20.677], [6.531, 1.678, 24.37], [1.809, 5.601, 17.317], [7.51, 1.103, 17.435], [2.423, 10.428, 23.945], [1.276, 5.181, 24.366], [3.677, 6.933, 22.363], [7.608, 8.682, 20.039], [11.256, 5.097, 18.972], [10.053, 5.159, 20.705], [9.062, 10.607, 16.669], [11.453, 10.429, 22.553], [10.03, 8.801, 16.786], [3.219, 2.614, 16.482], [6.201, 10.429, 22.557], [7.677, 6.928, 23.938], [3.718, 1.683, 24.321], [6.53, 8.678, 24.37], [8.643, 6.952, 20.187], [10.34, 1.68, 22.837], [10.091, 8.684, 20.676], [3.675, 3.434, 22.361], [8.928, 6.933, 22.352], [6.132, 5.209, 19.08], [9.856, 3.537, 18.665], [3.718, 8.682, 24.318], [5.09, 8.679, 22.847], [4.439, 6.236, 18.463], [3.664, 6.95, 20.198], [6.53, 5.179, 24.37], [8.969, 8.681, 24.306], [8.608, 1.19, 15.038], [3.265, 0.722, 16.803], [3.429, 4.487, 17.201], [1.276, 8.678, 24.366], [6.201, 3.429, 22.557], [4.89, 5.21, 20.765], [7.677, 10.428, 23.939], [10.341, 8.679, 22.836], [2.454, 8.561, 19.722], [4.772, 1.697, 20.686], [10.096, 6.839, 18.654], [6.202, 6.928, 22.555], [5.088, 5.179, 22.848], [3.675, 10.435, 22.362], [2.315, 5.358, 20.23], [11.111, 8.817, 18.673], [-0.213, 10.492, 12.62], [4.276, 0.072, 12.979], [1.789, 10.702, 18.042], [4.858, 8.395, 14.643], [11.137, 4.63, 14.51], [7.56, 1.591, 20.303], [0.667, 6.31, 12.93], [6.909, 0.731, 14.03], [5.228, 0.435, 15.311], [7.098, 9.139, 13.64], [9.65, 4.998, 16.221], [10.399, 5.368, 15.22], [7.244, 3.6, 18.478], [9.438, 2.044, 12.791], [6.043, 1.768, 18.828], [-1.182, 0.881, 12.521], [1.186, 8.267, 12.306], [8.769, 7.109, 16.728], [8.463, 3.026, 16.642], [1.944, 3.363, 18.748]]}, "notes_on_the_results": {"known_limit": "Where our DFT code holds a lanthanide's 4f shell in the core, it uses pslibrary's PAW files with an added f projector. That projector was set by agreement with VASP, so a repeat in VASP isn't wholly independent. "}, "run_times": ["melt and quench of 2 cells with the learned potential PET-MAD, 64 runs (165 atoms): 2,733 to 6,020 s each on 4 vCPUs (AMD EPYC).", "r²SCAN relaxation in our DFT code, 126 runs (165 atoms): 150 to 1,183 s each on 16 vCPUs (AMD EPYC, Intel Xeon).", "HSE06 single point in our DFT code, 4 runs (165 atoms): 540 to 1,807 s each on 16 vCPUs (AMD EPYC, Intel Xeon)."]}